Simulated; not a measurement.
{"material": "amorphous As₃₀Si₁₄Ge₅Se₅₁", "family": "selector and phase-change alloys", "design": {"base": "Se", "second": "Si", "second_percent": 14, "third": "As", "third_percent": 30, "fourth": "Ge", "fourth_percent": 5}, "nominal_atomic_percent": {"As": 30.0, "Ge": 5.0, "Se": 51.0, "Si": 14.0}, "method": "One cell of this glass, which learned potentials quenched from the melt and DFT then relaxed. One cell's values scatter about the glass's. The melts were cooled under a load, which was chosen to bring six trial glasses near their measured densities. So fast a quench leaves more disorder than a real glass has, and the composition may really crystallise or unmix. VASP then calculated the cells in r²SCAN+rVV10 at one k-point, without spin. A cell counts as relaxed if no force is over 0.15 eV/Å. A learned potential proposes how the ions follow a strain or a field, and directions in which it slides are pinned. That can leave one cell's modulus a fifth too high. The moduli are Voigt's averages, an upper bound. Neighbours are counted within 0.4 Å of the sum of their covalent radii but not across four-membered rings, and their means are over the atoms. The mean bond length averages each kind of bond's median. The formation energy is from the elements' crystals and molecules, whose runs had their own cutoff and k-meshes, with no correction. The electrons' responses are plain r²SCAN's. The spectrum is of independent electrons on a finer mesh, with the empty bands raised by HSE06's shift. Tauc's line is fitted where α is 100,000 to 400,000 per cm. The index is at 1550 nm, from that spectrum alone. The index leaves out the defects' absorption, below the Tauc gap or under 0.25 eV in r²SCAN. A nearly gapless cell's index can be a fifth from the others'.", "check_against_measurements": {"summary": "Against measurements on chalcogenide films and glasses, this method's mean error, and its root-mean-square error in a change, were: density 3% low and 4% (32 cases, and 1 with no value); Young's modulus 14% low and 20% (32 cases); index 7% high and 11% (18 cases); dielectric constant κ 4% high and 24% (8 cases, and 2 with no value); Tauc gap 22% low and 29% (27 cases). Over amorphous materials of all sorts, they were 1% high and 2% for 50 bond lengths, and 1% high and 13% for 53 coordination numbers. Between like materials the Tauc gap did no better than predicting no change. There were too few cases to judge dielectric constant κ. No formation energy or thermal conductivity was compared.", "properties": {"density": {"bar": "met", "least_change_taken_as_resolved": "10%"}, "Young's modulus": {"bar": "missed, with an error in a change of 20%, against a bar of 13% and 44% for predicting no change", "least_change_taken_as_resolved": "22%"}, "refractive index": {"bar": "missed, with an error in a change of 11%, against a bar of 3.5% and 22% for predicting no change", "least_change_taken_as_resolved": "13%"}, "mean bond length": {"bar": "missed, with an error in a change of 2.7% among films, against a bar of 2% and 22% for predicting no change", "least_change_taken_as_resolved": "4%"}, "mean coordination number": {"bar": "missed, with an error in a change of 13% (15% among films), against a bar of 10% and 69% for predicting no change", "least_change_taken_as_resolved": "17%"}}, "failed": {"Tauc gap, between like materials": "an error in a change of 29%, against a bar of 9% and 24% for predicting no change"}}, "atoms_in_the_cell": {"As": 30, "Ge": 5, "Se": 51, "Si": 14}, "density_g_per_cm3": 3.864, "youngs_modulus_gpa": 13.845, "mean_coordination": 2.7, "mean_bond_length_angstrom": 2.38, "formation_energy_ev_per_atom": -0.159, "static_dielectric_constant": 9.475, "refractive_index": 2.653, "tauc_gap_ev": 1.488, "bulk_modulus_gpa": 10.76, "shear_modulus_gpa": 5.385, "electronic_dielectric_constant": 6.613, "hse06_gap_between_levels_at_gamma_ev": 1.181, "failures": [], "structure_from_the_learned_potential": {"cubic_cell_side_angstrom": 14.443, "positions_angstrom": {"As": [[6.672, 0.15, 12.532], [11.775, 13.636, 6.58], [8.173, 11.812, 7.353], [6.381, 10.337, 8.175], [0.105, 3.104, 11.905], [5.771, 4.574, 0.96], [7.297, 11.261, 11.162], [8.745, 8.403, 9.222], [4.121, 2.155, 12.066], [7.136, 7.003, 7.8], [9.302, 3.121, 13.631], [5.673, 8.056, 0.221], [1.842, 12.721, 9.953], [9.916, 10.1, 7.769], [13.713, 6.421, 12.926], [6.899, 0.616, 9.097], [2.731, 10.594, 8.92], [7.95, 6.893, 0.152], [10.074, 13.444, 10.892], [2.281, 6.858, 5.287], [3.718, 3.235, 1.564], [6.497, 13.758, 3.723], [8.106, 12.907, 9.497], [4.715, 12.077, 8.772], [7.531, 0.735, 6.623], [8.435, 12.888, 12.744], [12.735, 13.836, 8.869], [10.073, 0.797, 13.974], [6.334, 0.578, 0.478], [8.586, 12.471, 4.15]], "Ge": [[7.795, 10.213, 4.782], [7.474, 2.732, 0.802], [6.493, 3.105, 3.981], [13.565, 13.951, 3.798], [3.929, 5.55, 8.019]], "Se": [[13.15, 0.961, 5.836], [7.88, 4.961, 8.898], [2.062, 9.58, 0.403], [6.87, 3.046, 6.321], [5.069, 12.048, 2.849], [4.622, 7.618, 12.588], [13.034, 11.745, 5.434], [9.801, 9.22, 5.554], [1.627, 5.646, 8.646], [0.125, 12.082, 11.498], [7.17, 8.957, 2.884], [0.752, 2.072, 9.804], [11.725, 5.426, 14.365], [5.173, 7.204, 9.201], [12.986, 6.902, 5.919], [13.856, 7.92, 2.476], [0.215, 1.933, 1.127], [11.167, 0.74, 1.71], [13.386, 4.89, 10.979], [2.162, 10.72, 6.516], [1.612, 13.968, 3.621], [10.751, 7.072, 8.89], [0.541, 13.522, 7.963], [4.482, 1.921, 3.429], [4.945, 11.74, 11.152], [1.307, 5.038, 4.044], [9.655, 8.571, 0.419], [5.761, 9.736, 5.958], [8.702, 12.12, 1.785], [6.193, 5.326, 3.158], [5.577, 13.927, 5.973], [8.503, 2.423, 2.935], [4.335, 5.685, 5.711], [13.608, 9.984, 8.613], [14.041, 12.928, 0.623], [3.135, 8.297, 3.543], [10.992, 11.191, 11.094], [11.452, 3.799, 7.45], [9.345, 5.748, 5.532], [12.199, 0.901, 12.769], [2.13, 6.104, 0.532], [2.61, 4.153, 12.023], [4.236, 3.254, 8.699], [6.126, 10.388, 14.132], [6.018, 3.679, 12.092], [1.273, 7.712, 11.582], [8.655, 6.482, 12.319], [12.245, 8.148, 12.156], [12.212, 4.464, 3.512], [8.754, 1.91, 10.006], [2.94, 14.022, 14.386]], "Si": [[0.108, 11.372, 7.088], [4.21, 1.514, 14.422], [9.79, 5.348, 7.751], [2.483, 7.796, 13.423], [10.635, 7.103, 13.399], [7.767, 2.188, 12.076], [13.76, 6.123, 3.909], [11.538, 5.156, 5.567], [1.246, 14.329, 1.427], [13.021, 0.512, 0.434], [12.918, 11.697, 9.969], [2.286, 3.757, 9.708], [1.637, 7.888, 1.874], [6.758, 10.914, 1.794]]}}, "structure_relaxed_by_dft": {"cubic_cell_side_angstrom": 14.458, "positions_angstrom": {"As": [[6.646, 0.13, 12.501], [11.778, 13.805, 6.481], [8.272, 11.741, 7.419], [6.398, 10.327, 8.175], [0.109, 3.063, 11.934], [5.658, 4.511, 0.915], [7.35, 11.298, 11.211], [8.841, 8.333, 9.429], [4.098, 2.074, 12.018], [7.217, 7.098, 7.928], [9.238, 3.13, 13.625], [5.633, 8.023, 0.296], [1.965, 12.866, 9.796], [9.974, 10.029, 7.943], [13.648, 6.49, 12.997], [6.891, 0.647, 9.068], [2.765, 10.588, 8.922], [7.869, 6.768, 0.17], [10.152, 13.626, 10.749], [2.374, 6.822, 5.34], [3.651, 3.129, 1.53], [6.682, 13.703, 3.774], [8.136, 12.938, 9.498], [4.744, 12.099, 8.78], [7.556, 0.785, 6.63], [8.364, 12.883, 12.809], [12.086, 14.149, 8.904], [9.99, 0.789, 14.027], [6.283, 0.532, 0.427], [8.735, 12.365, 4.168]], "Ge": [[7.865, 10.14, 4.822], [7.415, 2.703, 0.782], [6.434, 3.085, 3.944], [13.616, 14.179, 3.826], [3.998, 5.605, 8.143]], "Se": [[13.346, 1.057, 5.919], [7.821, 4.927, 8.87], [2.109, 9.532, 0.518], [6.711, 3.031, 6.298], [5.181, 12.084, 2.817], [4.596, 7.571, 12.67], [13.227, 11.991, 5.311], [9.772, 9.074, 5.733], [1.693, 5.779, 8.737], [0.107, 12.51, 11.314], [7.219, 8.914, 2.903], [0.638, 2.156, 9.735], [11.68, 5.393, 14.367], [5.251, 7.241, 9.344], [13.026, 6.754, 6.003], [13.956, 7.829, 2.649], [0.207, 1.947, 0.999], [11.161, 0.779, 1.718], [13.484, 4.942, 11.055], [2.16, 10.528, 6.56], [1.656, 14.056, 3.525], [10.767, 6.94, 8.887], [0.974, 13.754, 7.818], [4.509, 1.785, 3.357], [4.976, 11.748, 11.17], [1.418, 4.93, 4.173], [9.534, 8.509, 0.315], [5.754, 9.857, 5.917], [8.817, 12.075, 1.789], [6.017, 5.287, 3.13], [5.705, 13.819, 6.013], [8.48, 2.504, 2.915], [4.483, 5.78, 5.848], [13.558, 10.417, 8.499], [14.01, 12.945, 0.587], [3.256, 8.151, 3.528], [11.08, 11.431, 11.161], [11.41, 3.656, 7.49], [9.387, 5.598, 5.489], [12.099, 0.877, 12.783], [2.054, 6.041, 0.513], [2.561, 4.059, 12.06], [4.183, 3.261, 8.726], [6.178, 10.308, 14.173], [5.937, 3.678, 12.067], [1.208, 7.857, 11.671], [8.532, 6.324, 12.328], [12.112, 8.116, 12.127], [12.345, 4.31, 3.573], [8.707, 1.983, 9.955], [2.892, 13.987, 14.295]], "Si": [[0.287, 11.719, 7.039], [4.173, 1.45, 14.37], [9.764, 5.234, 7.73], [2.448, 7.787, 13.477], [10.526, 7.016, 13.359], [7.709, 2.191, 12.049], [13.866, 5.985, 4.024], [11.581, 5.012, 5.599], [1.22, 14.347, 1.337], [12.993, 0.512, 0.403], [12.861, 12.128, 9.843], [2.221, 3.79, 9.701], [1.679, 7.797, 1.928], [6.857, 10.892, 1.801]]}}, "run_times": ["melt and quench on a learned NEP in LAMMPS, and an anneal on PET-MAD-S 1.6, 6 runs (100 atoms): 694 to 1,333 s each on 4 vCPUs (AMD EPYC, Intel Xeon).", "r²SCAN+rVV10 relaxation in VASP, 6 runs (100 atoms): 571 to 1,698 s each on 16 vCPUs (AMD EPYC).", "r²SCAN response to a field in VASP, 4 runs (100 atoms): 1,388 to 2,291 s each on 16 vCPUs (AMD EPYC, Intel Xeon).", "r²SCAN+rVV10 force constants in VASP, 4 runs (100 atoms): 496 to 1,439 s each on 16 vCPUs (AMD EPYC, Intel Xeon).", "r²SCAN+rVV10 elastic constants in VASP, 5 runs (100 atoms): 811 to 2,071 s each on 16 vCPUs (AMD EPYC, Intel Xeon).", "HSE06 levels in VASP, 4 runs (100 atoms): 172 to 275 s each on 16 vCPUs (AMD EPYC, Intel Xeon).", "r²SCAN optical spectrum in VASP, 4 runs (100 atoms): 398 to 1,081 s each on 16 vCPUs (AMD EPYC).", "r²SCAN+rVV10 elastic constants in VASP, with no result: 959 s on 16 vCPUs (AMD EPYC)."]}